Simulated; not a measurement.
{"formula": "Cs2Cd3Te4", "space_group": "Ibam", "property": "relaxed structure and ground state", "method": {"name": "B3LYP", "program": "dft", "in_general": "The crystal is relaxed with density functional theory in a plane-wave PAW code, using B3LYP, a hybrid functional that was fitted to molecules, with a fifth of exact exchange, with spin. DFT starts from a learned potential's guess (PET-MAD or PET-OMat) where that lies near the starting structure, and from the starting structure too where the guess goes far. A few collinear magnetic orders are tried wherever a moment survives, and the relaxation keeps the starting symmetry unless such an order lowers it. All this is at 0 K, for perfectly ordered crystals, without zero-point energy, spin–orbit coupling, a Hubbard U or long-range dispersion forces. Here r²SCAN relaxes each crystal first and searches its magnetic orders. B3LYP then relaxes it again on a coarser k-mesh, and its energy is corrected to the usual mesh by the change that r²SCAN shows between the two. In HSE06, where we tested it, that leaves an error of about 2 meV per atom in an insulator, and up to 20 in a metal. Where both functionals give a crystal no moments and a gap of over 0.15 eV, and r²SCAN shows that the coarser mesh displaces its structure, that is corrected in the same way.", "caveats": ["Spin–orbit coupling, which is left out, may narrow this gap. In our tests on 257 tellurides, pooled over methods from PBE and r²SCAN to hybrids and G₀W₀, it took 0.2 eV off the gap in the median, and up to 0.6."]}, "values": {"volume_Å3_per_atom": 42.97, "density_g_per_cm3": 4.78, "formation_energy_eV_per_atom": -0.908, "band_gap_eV": 2.59, "least_direct_gap_eV": 2.59, "magnetic_order": "none"}, "structure": {"cell": {"a": 7.05, "b": 13.581, "c": 16.157}, "sites": [["Cs", "8j", 0.2326, 0.3773, 0], ["Cd", "4a", 0, 0, 0.25], ["Cd", "8g", 0, 0.2766, 0.25], ["Te", "16k", 0.2198, 0.8666, 0.3535]], "relaxed_in": "B3LYP", "starting_structure": "a measured one from the Crystallography Open Database", "before_relaxation": {"space_group": "Ibam", "cell": {"a": 6.667, "b": 13.01, "c": 15.39}, "sites": [["Cs", "8j", 0.2312, 0.378, 0], ["Cd", "4a", 0, 0, 0.25], ["Cd", "8g", 0, 0.2719, 0.25], ["Te", "16k", 0.2264, 0.8697, 0.3593]]}}, "measured": ["Measured at an unlisted temperature: a = 6.667 Å, b = 13.010 Å and c = 15.390 Å (Narducci and Ibers, Journal of Alloys and Compounds 306, 170, 2000; COD 1521662). The relaxed volume is 15.9% larger. In the measured cell, the relaxed fractional coordinates put every atom within 0.11 Å of its measured place."], "notes_on_the_results": {"notes": ["Relaxed Cs₂Cd₃Te₄: space group Ibam, 18 atoms in the primitive cell, 42.97 Å³ per atom, 4.78 g/cm³", "Neighbours: Cs has 8 Te at 4.07 to 4.32 Å [CsTe₈ cube]. Cd1 has 4 Te at 2.91 Å [CdTe₄ tetrahedron, angles 103 to 116°]. Cd2 has 4 Te (2 at 2.86 and 2 at 3.00 Å) [CdTe₄ tetrahedron, angles 99 to 129°]. Te has 3 Cd (1 at 2.86, 1 at 2.91 and 1 at 3.00 Å) and 4 Cs at 4.07 to 4.32 Å. The shortest Cd–Cd distance is 3.60 Å.", "Formation energy: −0.908 eV per atom, from bcc Cs (space group Im-3m), hcp Cd (space group P6_3/mmc) and trigonal Te (space group P3_121).", "Magnetism: no moments.", "r²SCAN had relaxed the crystal to 39.45 Å³ per atom.", "Band gap (B3LYP): 2.59 eV, direct, at Γ. Spin–orbit coupling, which is left out, may narrow this gap. In our tests on 257 tellurides, pooled over methods from PBE and r²SCAN to hybrids and G₀W₀, it took 0.2 eV off the gap in the median, and up to 0.6. On this structure r²SCAN's gap is 2.01 eV, and direct."]}, "run_times": {"this_calculation": ["r²SCAN single point, 2 runs (18 atoms): 23 s (16 k-points) and 1.8 min (24 k-points, spin-polarised) on 4 vCPUs (Intel Xeon).", "r²SCAN single point (18 atoms, 72 k-points): 14 s on 16 vCPUs (Intel Xeon).", "r²SCAN relaxation, 2 runs (18 atoms): 9 s (72 k-points, 2 steps) and 13 s (24 k-points, 5 steps) on 16 vCPUs (AMD EPYC).", "B3LYP relaxation (18 atoms, 16 k-points, 7 steps): 2.5 min on 32 vCPUs (AMD EPYC).", "r²SCAN single point with band energies (18 atoms, 24 k-points, bands at 48 k-points): 24 s on 16 vCPUs (Intel Xeon).", "r²SCAN single point with band energies (18 atoms, 24 k-points, bands at 4 k-points): 33 s on 4 vCPUs (Intel Xeon).", "B3LYP single point with band energies (18 atoms, 12 k-points, bands at 2 k-points): 36 s on 32 vCPUs (AMD EPYC).", "Together these used 2.1 vCPU-hours."]}}